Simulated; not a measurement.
{"formula": "C14H14OSe", "space_group": "P-1", "property": "refractive index and optical absorption", "method": {"name": "r²SCAN+rVV10 by independent particles, moved to HSE06's gap, without excitons, local fields, phonons or spin–orbit coupling", "program": "dft", "known_error": "In our tests on three crystals of molecules or rare-gas atoms the refractive index was 6 to 9% too high, partly because their relaxed cells are denser than the measured ones."}, "notes": ["Local fields, which are strong in a molecule or a molecular ion, would lower the index most along its bonds, and can halve the birefringence, though they hardly changed a carbonate's.", "The onsets rest on HSE06's gap, which is too narrow in such crystals, and leave out excitons, which lower a real edge and so take back much of that error, or reverse it. In our two tests, that gap lay 0.3 and 0.4 eV above the measured edge of absorption.", "Coordinates of k are in the reciprocal axes of the conventional cell.", "The remaining notes are on the crystal's structure and ground state.", "In a crystal of molecules, the gap in r²SCAN+rVV10 was typically 35 to 45% narrower than by G₀W₀ in our tests."], "structure": {"cell": {"a": 7.071, "b": 7.818, "c": 10.988, "alpha": 84.32, "beta": 72.65, "gamma": 85.31}, "sites": [["C", "2i", -0.0059, 0.3685, 0.3039], ["C", "2i", -0.0015, 0.683, 0.2359], ["C", "2i", 0.0696, 0.2203, 0.3604], ["C", "2i", 0.0747, 0.5275, 0.3017], ["C", "2i", 0.1715, 0.643, 0.7536], ["C", "2i", 0.2179, 0.2297, 0.419], ["C", "2i", 0.2244, 0.5347, 0.3607], ["C", "2i", 0.2309, 0.1226, 0.0315], ["C", "2i", 0.2801, 0.0046, 0.9386], ["C", "2i", 0.2939, 0.3872, 0.4193], ["C", "2i", 0.3174, 0.2808, 0.0048], ["C", "2i", 0.414, 0.0446, 0.8198], ["C", "2i", 0.451, 0.3226, 0.886], ["C", "2i", 0.5021, 0.7957, 0.2065], ["H", "2i", 0.0261, 0.3474, 0.8529], ["H", "2i", 0.0775, 0.9727, 0.3787], ["H", "2i", 0.1, 0.7867, 0.2138], ["H", "2i", 0.1212, 0.6201, 0.858], ["H", "2i", 0.1449, 0.2676, 0.7042], ["H", "2i", 0.1267, 0.0909, 0.1242], ["H", "2i", 0.2329, 0.7693, 0.73], ["H", "2i", 0.2148, 0.8803, 0.9589], ["H", "2i", 0.2699, 0.1148, 0.4661], ["H", "2i", 0.2902, 0.5454, 0.719], ["H", "2i", 0.28, 0.3727, 0.0773], ["H", "2i", 0.4071, 0.3946, 0.4665], ["H", "2i", 0.4538, 0.9514, 0.7481], ["H", "2i", 0.4843, 0.5528, 0.1351], ["O", "2i", 0.0088, 0.9317, 0.6427], ["Se", "2i", 0.3297, 0.747, 0.3766]], "relaxed_in": "r²SCAN+rVV10", "starting_structure": "a measured one from the Crystallography Open Database"}, "values": {"refractive_index_at_long_wavelengths": 1.82, "electronic_permittivity": 3.32, "refractive_index_at_589_nm": 1.88, "refractive_index_at_589_nm_by_polarisation": {"at 27° from a": 1.76, "at 12° from c": 1.84, "at 26° from b": 2.02}, "birefringence_at_long_wavelengths": 0.231, "birefringence_at_589_nm": 0.261, "abbe_number": 21, "onset_of_direct_absorption_at_1_per_μm_eV": 4.42, "onset_above_band_gap_eV": 0.05, "onset_of_direct_absorption_at_10_per_μm_eV": 4.59, "direct_absorption_at_589_nm_per_μm": 0, "efficiency_of_an_ideal_solar_cell_0.5_μm_thick_by_direct_absorption_percent": 0.0}, "ground_state": {"method": "r²SCAN+rVV10", "program": "dft", "energy_above_hull_meV_per_atom": 158, "magnetic_order": "none"}, "notes_on_the_results": {"notes": ["Every transition is moved up by 0.74 eV, which makes the least direct gap 4.42 eV, as in HSE06. The band gap in HSE06 is 4.37 eV, and without phonons nothing is absorbed between the two.", "The transition across r²SCAN+rVV10's least direct gap, at the zone-boundary point k = (0.5, 0.5, 0.5), is weak: its Kane energy 2|p|²/m is 0.08 eV, as a mean over polarisations. The first transition at that point whose mean Kane energy is 1 eV or more lies 0.44 eV higher.", "Some polarisation reaches 1 per μm at 4.42 eV, and at 4.56 eV all of them do, a spread of 0.14 eV. The first polarisation lies at 15° from c and the last at 49° from b, 74° apart.", "Up to 11 eV, the mean ε₂, smoothed by 0.1 eV, has peaks of 4.4 at 5.2 eV, 1.3 at 7.8 eV and 2.3 at 9.1 eV."]}, "run_times": {"this_property": ["HSE06 single point with band energies (60 atoms, 12 k-points, bands at 7 k-points): 55 s on 16 vCPUs (Intel Xeon).", "r²SCAN+rVV10 single point with independent-particle optics (60 atoms, 32 k-points, 8-point k-mesh for the optics, 234 bands, k·p interpolation between the k-points): 40 s on 16 vCPUs (AMD EPYC).", "r²SCAN+rVV10 single point with independent-particle optics (60 atoms, 32 k-points, 1 k-point for the optics, 90 empty bands): 25 s on 16 vCPUs (AMD EPYC).", "Together these used 32 vCPU-minutes."]}}